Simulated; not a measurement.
{"series": "added HBr, on a rearranged form of bare anatase TiO₂(001)", "what_changes": "the coverage", "about": "These values are gathered from the members' own records, and the series may have further members that aren't given here. A pair of members is compared in the methods that have both. The methods disagree on it if two put it in opposite orders, each by more than any stated margin, and it's otherwise too close to tell if one is within that margin. Signs are counted likewise. A percentage is null where the mean size is within the margin. Agreement between methods doesn't show that they're right.", "quantities": [{"quantity": "the mean energy of HBr(g) → HBr(surface, split or whole), in eV", "methods_and_checks": ["r²SCAN+rVV10, on the lowest structures that a search on learned potentials and DFT's relaxations found. A mean or a change counts from the starting surface. RPBE, rev-vdW-DF2 and HSE06 are single points on the r²SCAN+rVV10 structures and lattice, and of those only rev-vdW-DF2 has dispersion. The cell keeps the untreated lattice, so a modified layer can be strained. Energies have no zero-point, thermal or spin–orbit terms, and none is a barrier. These values haven't been checked against measurements. The starting surface is a rearranged form, which a search with nothing added found below the surface as it was first made."], "members": [{"member": "0.8 per nm², or 1/9 for each (1×1) cell of the unreconstructed face", "note": "Back bonds broken in the cell: 1. Added atoms that lie beneath a neighbour, other than H on N, O or a halogen: 0. Still whole: 0 of the 1 HBr.", "r²SCAN+rVV10": -2.71, "RPBE": -2.02, "rev-vdW-DF2": -2.4, "HSE06": -2.69}, {"member": "1.6 per nm², or 2/9 for each (1×1) cell of the unreconstructed face", "note": "Back bonds broken in the cell: 4. Added atoms that lie beneath a neighbour, other than H on N, O or a halogen: 0. Still whole: 0 of the 2 HBr. New bonds among the surface's own atoms: 1 Ti–O.", "r²SCAN+rVV10": -1.97, "RPBE": -1.76, "rev-vdW-DF2": -1.82, "HSE06": -2.06}, {"member": "3.1 per nm², or 4/9 for each (1×1) cell of the unreconstructed face", "note": "Back bonds broken in the cell: 4. Added atoms that lie beneath a neighbour, other than H on N, O or a halogen: 0. Atoms other than H, N, O, S and halogens that lie over 1.2 Å from the starting places that they best match: 2 Ti (up to 2.4 Å). Still whole: 0 of the 4 HBr. New bonds among the surface's own atoms: 6 Ti–O. These changes count from the rearranged start. Of the back bonds of the surface as it was first made it breaks fewer (3), so some may only undo that rearrangement. Formed, and still on the surface: 1 H₂O (1 bonded to an atom of the surface).", "r²SCAN+rVV10": -1.77, "RPBE": -0.72, "rev-vdW-DF2": -1.48, "HSE06": -1.38}, {"member": "5.5 per nm², or 7/9 for each (1×1) cell of the unreconstructed face", "note": "Back bonds broken in the cell: 3. Added atoms that lie beneath a neighbour, other than H on N, O or a halogen: 0. Atoms other than H, N, O, S and halogens that lie over 1.2 Å from the starting places that they best match: 2 Ti (up to 2.6 Å). Still whole: 0 of the 7 HBr. New bonds among the surface's own atoms: 6 Ti–O. These changes count from the rearranged start. Of the back bonds of the surface as it was first made it breaks fewer (2), so some may only undo that rearrangement. Formed, and still on the surface: 2 H₂O (2 bonded to an atom of the surface).", "r²SCAN+rVV10": -1.46, "RPBE": -0.42, "rev-vdW-DF2": -1.2, "HSE06": -1.02}, {"member": "7.0 per nm², or 1 for each (1×1) cell of the unreconstructed face", "note": "Back bonds broken in the cell: 4. Added atoms that lie beneath a neighbour, other than H on N, O or a halogen: 0. Atoms other than H, N, O, S and halogens that lie over 1.2 Å from the starting places that they best match: 2 Ti (up to 2.8 Å; 1 lifted by over 1.5 Å, and at most 1.6). Still whole: 0 of the 9 HBr. New bonds among the surface's own atoms: 3 Ti–O. Formed, and still on the surface: 2 H₂O (2 bonded to an atom of the surface).", "r²SCAN+rVV10": -1.2, "RPBE": -0.34, "rev-vdW-DF2": -1.0, "HSE06": -0.8}, {"member": "10.9 per nm², or 14/9 for each (1×1) cell of the unreconstructed face", "note": "Back bonds broken in the cell: 9. Added atoms that lie beneath a neighbour, other than H on N, O or a halogen: 3. Atoms other than H, N, O, S and halogens that lie over 1.2 Å from the starting places that they best match: 2 Ti (up to 6.2 Å; 2 lifted by over 1.5 Å, and at most 4.3). Still whole: 0 of the 14 HBr. Formed, and still on the surface: 4 H₂O (2 bonded to an atom of the surface) and 1 H₃O⁺.", "r²SCAN+rVV10": -0.95, "RPBE": -0.35, "rev-vdW-DF2": -0.81, "HSE06": -0.68}], "agreement": {"margin": 0.03, "all methods": {"on_each_member's_sign": {"agree": 6, "disagree": 0}, "on_each_pair's_order": {"agree": 14, "disagree": 0, "too_close_to_tell": 1}}, "RPBE against r²SCAN+rVV10": {"on_each_member's_sign": {"agree": 6, "disagree": 0}, "on_each_pair's_order": {"agree": 14, "disagree": 0, "too_close_to_tell": 1}, "mean_difference": 0.742, "mean_absolute_difference_as_percent_of_the_mean_size": 44.2, "mean_absolute_difference_in_changes_between_members_as_percent_of_their_mean_size": 49.8}, "rev-vdW-DF2 against r²SCAN+rVV10": {"on_each_member's_sign": {"agree": 6, "disagree": 0}, "on_each_pair's_order": {"agree": 15, "disagree": 0}, "mean_difference": 0.225, "mean_absolute_difference_as_percent_of_the_mean_size": 13.4, "mean_absolute_difference_in_changes_between_members_as_percent_of_their_mean_size": 11.6}, "HSE06 against r²SCAN+rVV10": {"on_each_member's_sign": {"agree": 6, "disagree": 0}, "on_each_pair's_order": {"agree": 15, "disagree": 0}, "mean_difference": 0.238, "mean_absolute_difference_as_percent_of_the_mean_size": 16.0, "mean_absolute_difference_in_changes_between_members_as_percent_of_their_mean_size": 34.2}}}, {"quantity": "the rise of the vacuum level over the slab's inside, in eV", "methods_and_checks": ["r²SCAN+rVV10, on the lowest structures that a search on learned potentials and DFT's relaxations found. A mean or a change counts from the starting surface. RPBE, rev-vdW-DF2 and HSE06 are single points on the r²SCAN+rVV10 structures and lattice, and of those only rev-vdW-DF2 has dispersion. The cell keeps the untreated lattice, so a modified layer can be strained. Energies have no zero-point, thermal or spin–orbit terms, and none is a barrier. These values haven't been checked against measurements. The starting surface is a rearranged form, which a search with nothing added found below the surface as it was first made. A rebuilt layer's shift of levels depends on the structure that its search ended in, which all the methods share. In 76 such layers a second search moved it by a mean 22% (0.24 eV) in r²SCAN+rVV10, and by up to 2 eV, with a change of sign. It moved 78 plain overlayers' shifts by a mean 4%, and seven of those by 0.05 to 0.5 eV."], "members": [{"member": "0.8 per nm², or 1/9 for each (1×1) cell of the unreconstructed face", "r²SCAN+rVV10": 0.49, "RPBE": 0.47, "rev-vdW-DF2": 0.43, "HSE06": 0.51}, {"member": "1.6 per nm², or 2/9 for each (1×1) cell of the unreconstructed face", "r²SCAN+rVV10": 0.64, "RPBE": 0.63, "rev-vdW-DF2": 0.53, "HSE06": 0.7}, {"member": "3.1 per nm², or 4/9 for each (1×1) cell of the unreconstructed face", "r²SCAN+rVV10": 0.85, "RPBE": 0.82, "rev-vdW-DF2": 0.72, "HSE06": 0.89}, {"member": "5.5 per nm², or 7/9 for each (1×1) cell of the unreconstructed face", "r²SCAN+rVV10": 1.0, "RPBE": 0.97, "rev-vdW-DF2": 0.84, "HSE06": 1.05}, {"member": "7.0 per nm², or 1 for each (1×1) cell of the unreconstructed face", "r²SCAN+rVV10": 1.17, "RPBE": 1.13, "rev-vdW-DF2": 0.99, "HSE06": 1.24}, {"member": "10.9 per nm², or 14/9 for each (1×1) cell of the unreconstructed face", "r²SCAN+rVV10": 0.9, "RPBE": 0.88, "rev-vdW-DF2": 0.74, "HSE06": 0.95}], "agreement": {"margin": 0.03, "all methods": {"on_each_member's_sign": {"agree": 6, "disagree": 0}, "on_each_pair's_order": {"agree": 14, "disagree": 0, "too_close_to_tell": 1}}, "RPBE against r²SCAN+rVV10": {"on_each_member's_sign": {"agree": 6, "disagree": 0}, "on_each_pair's_order": {"agree": 15, "disagree": 0}, "mean_difference": -0.025, "mean_absolute_difference_as_percent_of_the_mean_size": 3.0, "mean_absolute_difference_in_changes_between_members_as_percent_of_their_mean_size": 4.2}, "rev-vdW-DF2 against r²SCAN+rVV10": {"on_each_member's_sign": {"agree": 6, "disagree": 0}, "on_each_pair's_order": {"agree": 14, "disagree": 0, "too_close_to_tell": 1}, "mean_difference": -0.133, "mean_absolute_difference_as_percent_of_the_mean_size": 15.8, "mean_absolute_difference_in_changes_between_members_as_percent_of_their_mean_size": 17.2}, "HSE06 against r²SCAN+rVV10": {"on_each_member's_sign": {"agree": 6, "disagree": 0}, "on_each_pair's_order": {"agree": 15, "disagree": 0}, "mean_difference": 0.0483, "mean_absolute_difference_as_percent_of_the_mean_size": 5.7, "mean_absolute_difference_in_changes_between_members_as_percent_of_their_mean_size": 6.8}}}, {"quantity": "the energy to take off H₂O(g), in eV", "methods_and_checks": ["r²SCAN+rVV10. Each value is one local removal from the lowest structure that a search found, with ligands from within 5 Å. What stays behind was only relaxed, so a value is an upper bound, and can jump by several eV between members with the atom that was within reach and how well its hole heals. All the methods share those structures, so their agreement doesn't make such a jump a trend in etching. None has been checked against a measurement. RPBE, rev-vdW-DF2 and HSE06 are single points on the r²SCAN+rVV10 structures and lattice, and of those only rev-vdW-DF2 has dispersion. The cell keeps the untreated lattice, so a modified layer can be strained. Energies have no zero-point, thermal or spin–orbit terms, and none is a barrier."], "members": [{"member": "1.6 per nm², or 2/9 for each (1×1) cell of the unreconstructed face", "note": "Bonds cut: 1 Ti–O and 1 O–H. It had 1 of its 2 ligands, and took 1 from other atoms. With the rest in its lowest known form it would be 0.90 eV in r²SCAN+rVV10.", "r²SCAN+rVV10": 2.49, "RPBE": 1.86, "rev-vdW-DF2": 2.24, "HSE06": 2.5}, {"member": "3.1 per nm², or 4/9 for each (1×1) cell of the unreconstructed face", "note": "Bonds cut: 1 Ti–O. It had 2 of its 2 ligands already.", "r²SCAN+rVV10": 1.17, "RPBE": 0.36, "rev-vdW-DF2": 0.98, "HSE06": 0.86}, {"member": "5.5 per nm², or 7/9 for each (1×1) cell of the unreconstructed face", "note": "Bonds cut: 1 Ti–O. It had 2 of its 2 ligands already.", "r²SCAN+rVV10": 1.19, "RPBE": 0.41, "rev-vdW-DF2": 1.01, "HSE06": 0.88}, {"member": "7.0 per nm², or 1 for each (1×1) cell of the unreconstructed face", "note": "Bonds cut: 2 Ti–O and 1 O–H. It had 1 of its 2 ligands, and took 1 from other atoms.", "r²SCAN+rVV10": 0.74, "RPBE": 0.04, "rev-vdW-DF2": 0.58, "HSE06": 0.42}, {"member": "10.9 per nm², or 14/9 for each (1×1) cell of the unreconstructed face", "note": "Bonds cut: 1 O–H. It had 2 of its 2 ligands already.", "r²SCAN+rVV10": 0.92, "RPBE": 0.69, "rev-vdW-DF2": 0.89, "HSE06": 0.86}], "agreement": {"margin": 0.03, "all methods": {"on_each_member's_sign": {"agree": 5, "disagree": 0}, "on_each_pair's_order": {"agree": 7, "disagree": 2, "too_close_to_tell": 1}}, "RPBE against r²SCAN+rVV10": {"on_each_member's_sign": {"agree": 5, "disagree": 0}, "on_each_pair's_order": {"agree": 7, "disagree": 2, "too_close_to_tell": 1}, "mean_difference": -0.63, "mean_absolute_difference_as_percent_of_the_mean_size": 48.4, "mean_absolute_difference_in_changes_between_members_as_percent_of_their_mean_size": 34.7}, "rev-vdW-DF2 against r²SCAN+rVV10": {"on_each_member's_sign": {"agree": 5, "disagree": 0}, "on_each_pair's_order": {"agree": 9, "disagree": 0, "too_close_to_tell": 1}, "mean_difference": -0.162, "mean_absolute_difference_as_percent_of_the_mean_size": 12.4, "mean_absolute_difference_in_changes_between_members_as_percent_of_their_mean_size": 12.5}, "HSE06 against r²SCAN+rVV10": {"on_each_member's_sign": {"agree": 5, "disagree": 0}, "on_each_pair's_order": {"agree": 7, "disagree": 0, "too_close_to_tell": 3}, "mean_difference": -0.198, "mean_absolute_difference_as_percent_of_the_mean_size": 15.5, "mean_absolute_difference_in_changes_between_members_as_percent_of_their_mean_size": 24.1}}}, {"quantity": "the energy to take off TiBr₄(g), in eV", "methods_and_checks": ["r²SCAN+rVV10. Each value is one local removal from the lowest structure that a search found, with ligands from within 5 Å. What stays behind was only relaxed, so a value is an upper bound, and can jump by several eV between members with the atom that was within reach and how well its hole heals. All the methods share those structures, so their agreement doesn't make such a jump a trend in etching. None has been checked against a measurement. RPBE, rev-vdW-DF2 and HSE06 are single points on the r²SCAN+rVV10 structures and lattice, and of those only rev-vdW-DF2 has dispersion. The cell keeps the untreated lattice, so a modified layer can be strained. Energies have no zero-point, thermal or spin–orbit terms, and none is a barrier."], "members": [{"member": "5.5 per nm², or 7/9 for each (1×1) cell of the unreconstructed face", "note": "Bonds cut: 5 Ti–O and 3 Ti–Br. It had 1 of its 4 ligands, and took 3 from other atoms. With the rest in its lowest known form it would be 3.42 eV in r²SCAN+rVV10.", "r²SCAN+rVV10": 3.83, "RPBE": 0.12, "rev-vdW-DF2": 3.09, "HSE06": 2.03}, {"member": "7.0 per nm², or 1 for each (1×1) cell of the unreconstructed face", "note": "Bonds cut: 2 Ti–O and 3 Ti–Br. It had 4 of its 4 ligands already. With the rest in its lowest known form it would be 2.34 eV in r²SCAN+rVV10.", "r²SCAN+rVV10": 2.53, "RPBE": 0.02, "rev-vdW-DF2": 2.1, "HSE06": 1.28}, {"member": "10.9 per nm², or 14/9 for each (1×1) cell of the unreconstructed face", "note": "Bonds cut: 1 Ti–O. It had 4 of its 4 ligands already.", "r²SCAN+rVV10": 0.68, "RPBE": -0.85, "rev-vdW-DF2": 0.51, "HSE06": -0.31}], "agreement": {"margin": 0.03, "all methods": {"on_each_member's_sign": {"agree": 1, "disagree": 1, "too_close_to_tell": 1}, "on_each_pair's_order": {"agree": 3, "disagree": 0}}, "RPBE against r²SCAN+rVV10": {"on_each_member's_sign": {"agree": 1, "disagree": 1, "too_close_to_tell": 1}, "on_each_pair's_order": {"agree": 3, "disagree": 0}, "mean_difference": -2.58, "mean_absolute_difference_as_percent_of_the_mean_size": 110.1, "mean_absolute_difference_in_changes_between_members_as_percent_of_their_mean_size": 69.2}, "rev-vdW-DF2 against r²SCAN+rVV10": {"on_each_member's_sign": {"agree": 3, "disagree": 0}, "on_each_pair's_order": {"agree": 3, "disagree": 0}, "mean_difference": -0.447, "mean_absolute_difference_as_percent_of_the_mean_size": 19.0, "mean_absolute_difference_in_changes_between_members_as_percent_of_their_mean_size": 18.1}, "HSE06 against r²SCAN+rVV10": {"on_each_member's_sign": {"agree": 2, "disagree": 1}, "on_each_pair's_order": {"agree": 3, "disagree": 0}, "mean_difference": -1.35, "mean_absolute_difference_as_percent_of_the_mean_size": 57.4, "mean_absolute_difference_in_changes_between_members_as_percent_of_their_mean_size": 25.7}}}]}